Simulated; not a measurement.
{"material": "amorphous SiO₂/largely crystalline HfO₂ with an oxide layer of Ta, at 3.6×10¹⁴ cations/cm²", "family": "thinner and thicker dipole layers between amorphous silica and largely crystalline hafnia", "design": {"dopant": "Ta", "codopant": null, "share": 50, "cations": 4}, "added_cations_1e14_per_cm2": {"Ta": 3.63}, "method": "Learned potentials made this structure. NEP89 quenched the two films, and PET-MAD relaxed them, and then, with every mass set to 25 u, melted the middle of the stack at 5000 K, held it at 3200 K for 4.5 ps, cooled it to 1400 K in 9 ps and then to 100 K, and relaxed it. r²SCAN at 500 eV (PAW, Γ point, dipole correction) then relaxed it for up to 12 steps, towards 0.12 eV/Å. Atoms tagged 0 stayed where the potentials put them, and those tagged 2 moved as one body. The undoped stacks' and crystalline oxides' values were calculated beforehand in the DFT code, with the same PAW files. A threshold shift is the vacuum step of a blank, which is the same stack with a layer of HfO₂, less this stack's. The blank's layer has as many cations as this one. What HSE06 adds to the blank is taken from a blank with eight. No cell was tested for whether bonds still join the silica to the hafnia.", "check_against_measurements": "At this dose the method failed its check. With La, Al and Y, mean shifts from the blank were 0.165 V off, where predicting no shift gives 0.166, though the three came out in the measured order. From the stack with no layer, which wasn't the check's zero, they were 0.05 V off. The measured values were interpolated or scaled from other doses, and the other elements and quantities are unchecked at this one. Measured with Ta alone, in other stacks: about +0.1 V from a cap of unknown dose (Sato et al., VLSI Symposium 2008).", "limits": "There is no silicon channel, gate metal or fixed charge, and the layer was put at the interface by hand. The potentials have no explicit long-range electrostatics. PET-MAD's energies favour large dipoles more than r²SCAN's do, so it probably exaggerates differences between layers. The slab's free faces can set its gap. The melt's height is fixed by an assumed volume for each oxide, which the added thickness mostly repeats.", "note": "This is one small glass. Its step scatters from glass to glass by 0.6 to 1.2 V, depending on the layer, so only the mean of many is a prediction. A state's shares are as the DFT code divides it among the atoms, and another division would give other shares.", "zero_of_the_shifts": "The blank only adds HfO₂ to HfO₂, which should shift nothing, yet its vacuum step lies 0.21 ± 0.05 V from that of the stack with no layer, for an unknown cause. So the zero of these shifts is unsure by about that much, and those from the blank were mostly more negative than the measured ones.", "threshold_shift_of_all_cells_V": {"mean": -0.264, "standard_error": 0.068, "cells": 128, "mean_from_the_stack_with_no_layer": -0.051}, "r2SCAN": {"vacuum_step_hafnia_less_silica_eV": -1.523, "slab_gap_eV": 4.114, "highest_filled_state_shares": {"Si": 0.01, "O": 0.95, "Hf": 0.03, "Ta": 0.01}, "lowest_empty_state_shares": {"Si": 0.01, "O": 0.35, "Hf": 0.32, "Ta": 0.32}, "threshold_shift_V": 0.592, "largest_force_left_eV_per_angstrom": 0.729, "dopants": {"Ta": {"effective_coordination_number": 5.01, "oxygen_bond_angstrom": 1.932, "share_of_its_oxygens_on_Si": 0.38, "share_of_its_oxygens_on_Hf": 0.67}}, "Si_O_Si_bridges": 43, "oxygens_on_one_Si": 10, "O_O_bonds": 0}, "structure_from_the_learned_potentials": {"cell_angstrom": [10.5, 10.5, 28.0], "elements": "Si O Si O O Si Si O Si O O O O Si O Si O O O O Si O Si O O Si Si Si O O O O Si O O Si O O O Si O O O Si O Si O O O O O O O Si Si O O O O O O O Si Si Si O Si O O Si O O O Hf O O O Hf Hf O Hf O O O O O O O O O O Hf O O O Hf O O O Hf O O O O O Hf O O O Hf O Hf O Hf Hf O Hf O O O O O Hf Hf O Hf Hf O O O Hf O Hf Hf O O Hf O O O Hf O Hf Hf Ta Ta Ta O O O O O O O O O O Ta", "tags": "00001100011011111111101000011110101011010100110101001100111000000000110012211121221212212221111111212211222122122122121112221111221221122122211111111111111111", "positions_angstrom": [[4.75, 7.036, 8.637], [2.42, 5.132, 5.891], [0.911, 1.338, 6.156], [9.968, 1.146, 5.387], [8.086, 0.636, 12.165], [7.581, 5.906, 9.267], [4.015, 5.354, 6.268], [6.361, 6.863, 8.847], [9.177, 10.267, 5.82], [1.236, 6.707, 12.354], [2.43, 0.844, 14.816], [8.077, 5.046, 7.989], [10.347, 4.55, 12.552], [4.643, 0.546, 11.044], [7.017, 4.952, 10.45], [8.8, 1.171, 13.534], [1.618, 4.728, 10.559], [1.741, 5.538, 17.158], [4.523, 0.874, 9.452], [0.197, 8.645, 9.935], [1.558, 5.301, 9.046], [4.184, 5.686, 7.877], [5.122, 8.137, 11.512], [8.884, 2.545, 8.102], [4.571, 6.675, 5.48], [6.017, 2.934, 6.244], [1.333, 4.062, 6.484], [8.196, 0.38, 10.554], [9.622, 8.232, 12.216], [8.505, 2.774, 13.325], [5.393, 1.774, 11.77], [9.097, 10.41, 7.46], [9.033, 4.339, 13.477], [2.568, 8.235, 5.5], [3.26, 0.255, 11.869], [8.727, 3.839, 7.128], [8.148, 9.297, 10.32], [7.078, 1.144, 9.704], [7.56, 3.459, 6.039], [0.441, 7.886, 13.107], [10.188, 4.301, 6.491], [5.25, 4.939, 12.375], [1.618, 2.688, 5.65], [0.97, 7.788, 8.852], [2.36, 6.889, 9.058], [9.256, 8.189, 10.64], [4.386, 8.223, 7.576], [5.539, 9.675, 11.154], [6.209, 0.022, 7.495], [9.624, 0.88, 9.937], [0.701, 8.116, 7.318], [10.209, 9.089, 5.299], [0.222, 6.173, 8.75], [1.318, 5.098, 12.124], [6.171, 10.5, 5.865], [0.667, 1.459, 7.755], [8.689, 6.824, 10.04], [6.413, 7.216, 11.889], [4.409, 7.492, 10.201], [5.818, 1.536, 5.404], [7.659, 10.104, 5.29], [1.819, 3.884, 8.006], [4.148, 8.184, 5.954], [5.887, 1.155, 8.605], [1.2, 8.951, 6.014], [4.926, 4.071, 5.851], [9.696, 1.158, 8.346], [5.078, 9.391, 5.364], [9.015, 4.671, 15.066], [6.627, 5.582, 11.903], [1.77, 10.483, 6.025], [5.759, 2.565, 7.814], [3.778, 9.686, 18.321], [4.27, 2.333, 22.286], [0.27, 9.337, 20.698], [6.869, 4.093, 19.083], [4.958, 7.422, 17.394], [5.621, 9.195, 18.546], [6.936, 7.583, 21.183], [6.366, 9.687, 16.721], [4.272, 5.832, 22.285], [3.127, 0.584, 22.708], [9.31, 6.289, 17.238], [5.569, 7.582, 22.656], [9.291, 0.563, 18.596], [0.272, 5.835, 20.697], [5.52, 9.336, 20.699], [4.42, 4.334, 18.421], [0.317, 4.083, 22.652], [8.046, 2.333, 20.894], [8.048, 5.833, 20.892], [2.798, 3.859, 17.347], [9.124, 9.111, 16.908], [9.552, 1.896, 16.463], [7.026, 2.404, 17.022], [5.823, 5.832, 18.466], [6.775, 5.391, 16.82], [7.728, 0.771, 14.71], [8.376, 4.083, 22.705], [0.385, 5.708, 18.492], [5.517, 2.334, 20.699], [3.128, 7.584, 22.707], [1.555, 2.179, 17.058], [9.578, 3.967, 18.286], [0.267, 2.332, 20.695], [9.522, 2.332, 22.282], [3.126, 4.084, 22.71], [1.399, 0.582, 19.102], [5.568, 4.082, 22.655], [9.524, 9.332, 22.286], [6.571, 0.594, 18.907], [9.521, 5.832, 22.283], [0.32, 0.584, 22.655], [8.231, 4.107, 16.799], [1.685, 4.083, 21.182], [2.798, 9.334, 20.895], [2.965, 0.211, 16.89], [5.52, 5.833, 20.698], [4.055, 1.898, 17.514], [3.646, 9.188, 15.511], [1.472, 3.915, 19.094], [8.378, 0.585, 22.71], [4.272, 9.334, 22.284], [6.935, 0.583, 21.184], [6.766, 7.568, 19.121], [0.221, 9.508, 18.488], [7.926, 0.55, 16.987], [5.498, 3.297, 14.392], [2.795, 2.334, 20.897], [2.799, 5.832, 20.896], [5.631, 2.494, 18.555], [5.568, 0.585, 22.657], [1.684, 0.583, 21.18], [5.289, 7.997, 15.556], [0.925, 7.643, 18.939], [8.047, 9.334, 20.902], [1.687, 7.583, 21.181], [3.312, 3.964, 15.504], [8.378, 7.58, 22.709], [0.319, 7.585, 22.654], [6.934, 4.083, 21.181], [0.742, 3.232, 14.571], [6.103, 1.684, 13.581], [0.108, 2.202, 18.551], [8.972, 7.542, 15.886], [3.21, 9.91, 13.611], [4.194, 4.679, 14.003], [10.303, 7.492, 14.572], [4.199, 8.334, 12.87], [1.501, 9.067, 13.365], [4.949, 0.246, 14.036], [1.108, 10.014, 16.792], [7.314, 7.679, 15.141], [10.251, 0.669, 13.88], [2.594, 4.591, 12.964], [4.639, 6.316, 14.761], [7.869, 5.291, 12.892], [0.693, 1.673, 15.283]]}, "structure_after_r2SCAN": {"cell_angstrom": [10.5, 10.5, 28.0], "elements": "Si O Si O O Si Si O Si O O O O Si O Si O O O O Si O Si O O Si Si Si O O O O Si O O Si O O O Si O O O Si O Si O O O O O O O Si Si O O O O O O O Si Si Si O Si O O Si O O O Hf O O O Hf Hf O Hf O O O O O O O O O O Hf O O O Hf O O O Hf O O O O O Hf O O O Hf O Hf O Hf Hf O Hf O O O O O Hf Hf O Hf Hf O O O Hf O Hf Hf O O Hf O O O Hf O Hf Hf Ta Ta Ta O O O O O O O O O O Ta", "tags": "00001100011011111111101000011110101011010100110101001100111000000000110012211121221212212221111111212211222122122122121112221111221221122122211111111111111111", "positions_angstrom": [[4.75, 7.036, 8.637], [2.42, 5.132, 5.891], [0.911, 1.338, 6.156], [9.968, 1.146, 5.387], [8.005, 0.691, 12.097], [7.573, 5.888, 9.258], [4.015, 5.354, 6.268], [6.361, 6.863, 8.847], [9.177, 10.267, 5.82], [1.098, 6.426, 12.421], [2.38, 0.561, 14.685], [8.077, 5.046, 7.989], [10.264, 4.228, 12.474], [4.614, 0.355, 11.022], [7.019, 4.857, 10.374], [8.815, 0.975, 13.482], [1.51, 4.63, 10.495], [1.944, 5.068, 16.848], [4.541, 0.752, 9.441], [0.194, 8.618, 9.951], [1.524, 5.291, 9.029], [4.184, 5.686, 7.877], [5.195, 7.99, 11.534], [8.884, 2.545, 8.102], [4.571, 6.675, 5.48], [6.017, 2.934, 6.244], [1.333, 4.062, 6.484], [8.196, 0.356, 10.511], [9.61, 8.123, 12.227], [8.497, 2.573, 13.603], [5.283, 1.606, 11.787], [9.097, 10.41, 7.46], [9.0, 4.138, 13.483], [2.568, 8.235, 5.5], [3.236, -0.081, 11.788], [8.727, 3.839, 7.128], [8.171, 9.27, 10.346], [7.079, 1.133, 9.688], [7.56, 3.459, 6.039], [0.339, 7.626, 13.174], [10.188, 4.301, 6.491], [5.174, 4.802, 12.227], [1.618, 2.688, 5.65], [0.97, 7.788, 8.852], [2.343, 6.87, 9.092], [9.262, 8.138, 10.654], [4.386, 8.223, 7.576], [5.593, 9.54, 11.193], [6.209, 0.022, 7.495], [9.628, 0.863, 9.932], [0.701, 8.116, 7.318], [10.209, 9.089, 5.299], [0.204, 6.175, 8.712], [1.224, 4.848, 12.08], [6.171, 10.5, 5.865], [0.667, 1.459, 7.755], [8.685, 6.789, 10.036], [6.476, 7.042, 11.848], [4.415, 7.429, 10.221], [5.818, 1.536, 5.404], [7.659, 10.104, 5.29], [1.819, 3.884, 8.006], [4.148, 8.184, 5.954], [5.887, 1.155, 8.605], [1.2, 8.951, 6.014], [4.926, 4.071, 5.851], [9.696, 1.158, 8.346], [5.078, 9.391, 5.364], [9.032, 4.65, 15.04], [6.601, 5.399, 11.843], [1.77, 10.483, 6.025], [5.759, 2.565, 7.814], [3.825, 9.235, 18.16], [4.404, 1.842, 21.992], [0.403, 8.845, 20.403], [7.069, 3.658, 18.668], [5.008, 7.009, 17.136], [5.662, 8.736, 18.254], [7.069, 7.092, 20.889], [6.31, 9.308, 16.427], [4.406, 5.34, 21.991], [3.26, 0.092, 22.414], [9.518, 5.894, 17.317], [5.702, 7.09, 22.361], [9.38, 0.062, 18.336], [0.405, 5.344, 20.403], [5.654, 8.844, 20.405], [4.639, 3.881, 17.996], [0.45, 3.592, 22.358], [8.179, 1.842, 20.6], [8.182, 5.342, 20.598], [2.927, 3.381, 17.066], [8.944, 8.471, 16.783], [9.607, 1.513, 16.278], [7.091, 1.959, 16.739], [5.926, 5.488, 18.146], [7.222, 5.364, 16.635], [7.802, 0.328, 14.576], [8.51, 3.592, 22.411], [0.627, 5.261, 18.238], [5.651, 1.843, 20.405], [3.262, 7.093, 22.413], [1.617, 1.709, 16.858], [9.761, 3.47, 18.134], [0.4, 1.841, 20.4], [9.655, 1.841, 21.988], [3.259, 3.592, 22.416], [1.515, 0.023, 18.77], [5.701, 3.591, 22.361], [9.658, 8.841, 21.992], [6.692, 0.117, 18.62], [9.654, 5.341, 21.988], [0.453, 0.093, 22.36], [8.303, 3.64, 16.844], [1.818, 3.592, 20.887], [2.932, 8.843, 20.601], [2.846, -0.224, 16.871], [5.654, 5.341, 20.404], [4.101, 1.404, 17.37], [3.578, 8.878, 15.408], [1.676, 3.42, 18.818], [8.512, 0.094, 22.416], [4.406, 8.842, 21.99], [7.068, 0.092, 20.89], [6.87, 7.141, 18.849], [0.175, 8.888, 18.172], [7.977, -0.022, 16.738], [5.677, 3.133, 14.185], [2.929, 1.843, 20.602], [2.932, 5.341, 20.601], [5.725, 2.016, 18.257], [5.702, 0.094, 22.362], [1.818, 0.091, 20.886], [5.187, 7.664, 15.206], [1.198, 7.163, 18.724], [8.18, 8.842, 20.607], [1.82, 7.092, 20.887], [3.38, 3.244, 15.189], [8.511, 7.089, 22.415], [0.452, 7.093, 22.359], [7.068, 3.592, 20.887], [0.71, 3.138, 14.601], [6.126, 1.397, 13.531], [0.19, 1.661, 18.327], [8.702, 6.768, 15.76], [3.152, 9.675, 13.586], [4.156, 4.305, 13.826], [10.091, 7.165, 14.56], [4.387, 8.097, 12.989], [1.484, 8.731, 13.421], [4.872, 0.074, 14.019], [1.041, 9.451, 16.54], [7.168, 7.332, 14.856], [10.322, 0.551, 13.584], [2.514, 4.262, 12.831], [4.46, 5.872, 14.734], [7.802, 5.002, 12.846], [0.696, 1.487, 15.08]]}, "run_times": ["melt and quench of 2 cells with the learned potential PET-MAD, 64 runs (158 atoms): 1,997 to 5,531 s each on 4 vCPUs (AMD EPYC, Intel Xeon).", "r²SCAN relaxation, 128 runs (158 atoms): 118 to 1,079 s each on 16 vCPUs (AMD EPYC, Intel Xeon).", "HSE06 single point, 4 runs (158 atoms): 459 to 984 s each on 16 vCPUs (AMD EPYC, Intel Xeon)."]}